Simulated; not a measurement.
{"formula": "RbNa2AuO2", "space_group": "Pnnm", "property": "electronic permittivity and Born charges", "method": {"name": "HSE06 perturbation theory, with the ions held, on the structure from r²SCAN", "program": "dft", "known_error": "In our tests of HSE06 on 19 crystals without moments, the electronic permittivity was typically 2% from the measured one, and at worst 35% too low."}, "notes": ["The indices and the reflectance, at normal incidence, hold well below the gap and above the vibrations, and the polarisability is by Clausius and Mossotti's relation. A single permittivity is a mean over directions, and the single index and the reflectance follow from the mean electronic permittivity. The principal indices are listed lowest first, and the birefringence is their spread.", "Tensors have x along a and y in the plane of a and b, and a Born tensor is that of the atom at its site's listed position, with a row for each direction of the field.", "The structure's stability wasn't tested in HSE06.", "The values leave out spin–orbit coupling.", "The remaining notes are on the crystal's structure and ground state.", "In our tests on compounds of Rh, Ir, Pd, Pt or Au with oxygen or a halogen, the gap in r²SCAN was typically 30 to 50% narrower than HSE06's, which may itself be too wide.", "With spin–orbit coupling a gap in r²SCAN is usually too narrow, so it needn't be nearer the real one than the gap without."], "values": {"electronic_permittivity": 3.19, "refractive_index": 1.79, "principal_refractive_indices": [1.76, 1.785, 1.814], "birefringence": 0.053, "reflectance_below_the_gap": 0.08, "electronic_polarisability_Å3_per_formula_unit": 11.4, "electronic_permittivity_tensor": [[3.19, 0, 0], [0, 3.29, 0], [0, 0, 3.1]], "born_charges_e": [{"site": "Rb", "mean": 1.21, "tensor": [[1.4, 0.3, 0], [0.01, 0.98, 0], [0, 0, 1.25]]}, {"site": "Na", "mean": 1.08, "tensor": [[0.98, 0.01, 0], [0.11, 1.2, 0], [0, 0, 1.05]]}, {"site": "Au", "mean": 0.08, "tensor": [[0.29, 1.51, 0], [1.53, 0.93, 0], [0, 0, -0.98]]}, {"site": "O", "mean": -1.72, "tensor": [[-1.82, -0.64, 0], [-0.78, -2.16, 0], [0, 0, -1.18]]}]}, "structure": {"cell": {"a": 5.631, "b": 9.89, "c": 4.046}, "sites": [["Rb", "2a", 0, 0, 0], ["Na", "4g", 0.4334, 0.2267, 0], ["Au", "2c", 0, 0.5, 0], ["O", "4g", 0.2249, 0.658, 0]], "relaxed_in": "r²SCAN", "starting_structure": "a measured one from the Crystallography Open Database"}, "ground_state": {"method": "r²SCAN", "program": "dft", "energy_above_hull_meV_per_atom": 0, "magnetic_order": "none"}, "run_times": {"this_property": ["HSE06 single point (12 atoms, 24 k-points): 13 s on 16 vCPUs (AMD EPYC).", "HSE06 DFPT permittivity and Born charges with their ground state (12 atoms, 24 k-points, further k-points of its own for the field's response): 85 s on 16 vCPUs (AMD EPYC).", "Together these used 26 vCPU-minutes."]}}